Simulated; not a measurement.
{"formula": "LaNiPdSn2", "space_group": "P4/nmm", "property": "electric field gradients and quadrupole couplings", "method": {"name": "r²SCAN", "program": "our DFT code", "known_error": "In our tests on 74 crystals, 83 quadrupole couplings of various elements lay typically 10% from the measured ones, and within 25% four times in five, though small ones can be far off."}, "notes": ["The gradients are for atoms at rest. Vzz is the tensor's principal value of largest size. A coupling is the size of eQVzz/h, for the isotope's tabulated quadrupole moment Q (Stone, IAEA, INDC(NDS)-0833, 2021). A site's number counts its element's sites in the structure's order.", "Spin–orbit coupling is left out, which can move the gradients at and beside Sn. In our tests it moved some heavy elements' by next to nothing, and Bi's in Bi₂Se₃ by over half.", "The gradient at Pd is what is left of large parts that cancel. In our repeats of gradients over 0.3 × 10²¹ V/m² that passed our other checks, our DFT code's and VASP's sizes differed by over a quarter at 3 of 36 sites of Pd and 12 of 55 of Pt."], "caution": "Some of these results are doubtful; see the notes after them.", "values": {"sites": {"La": {"Vzz_1e21_V_per_m2": 3.99, "asymmetry": 0.0, "Vzz_axis": "along c (towards a neighbouring Sn)", "isotope": "139La", "quadrupole_coupling_size_MHz": 19.9, "highest_NQR_line_MHz": 4.26}, "Ni": {"Vzz_1e21_V_per_m2": null}, "Pd": {"Vzz_1e21_V_per_m2": -1.41, "asymmetry": 0.0, "isotope": "105Pd", "quadrupole_coupling_size_MHz": 22.6, "highest_NQR_line_MHz": 6.77}, "Sn1": {"Vzz_1e21_V_per_m2": -14.6, "asymmetry": 0.0}, "Sn2": {"Vzz_1e21_V_per_m2": 2.8, "asymmetry": 0.0}}}, "structure": {"origin_choice": 2, "cell": {"a": 4.51, "c": 10.638}, "sites": [["La", "2c", 0.25, 0.25, 0.2344], ["Ni", "2a", 0.75, 0.25, 0], ["Pd", "2c", 0.25, 0.25, 0.6393], ["Sn", "2b", 0.75, 0.25, 0.5], ["Sn", "2c", 0.25, 0.25, 0.8886]], "relaxed_in": "r²SCAN", "starting_structure": "a calculated one from the Open Quantum Materials Database"}, "ground_state": {"method": "r²SCAN", "program": "our DFT code", "energy_above_hull_meV_per_atom": 30, "magnetic_order": "none"}, "notes_on_the_results": {"notes": ["In 10²¹ V/m², Vzz comes out as +0.19 (asymmetry 0.00) at Ni. That isn't given as a value, since it changes much with the k-points.", "At Pd, Sn1 and Sn2, a coarser mesh of k-points may change the gradient by up to a quarter, or by 0.04 × 10²¹ V/m² where it is small.", "The remaining notes are on the crystal's structure and ground state.", "The crystal lies 30 meV per atom above another structure of this formula, one built by analogy with a form of LaNiCuSn₂, in space group P4/nmm too but with its atoms arranged differently."]}, "run_times": {"this_property": ["Our DFT code, r²SCAN single point with electric field gradients (10 atoms, 1,960 k-points): 15 s on 16 vCPUs (AMD EPYC).", "Our DFT code, r²SCAN single point with electric field gradients (10 atoms, 800 k-points): 54 s on 4 vCPUs (Intel Xeon).", "Together these used 7.6 vCPU-minutes."]}}